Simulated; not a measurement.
{"title": "Diffusion of N through TiB₂, as an interstitial", "series": ["Light impurities in TiB₂, between the sites", "N in conducting borides, oxides and phosphides, between the sites"], "method": "Plane-wave PAW DFT in VASP 6.6.1, in a neutral periodic cell of the ideal crystal, of fixed size, with no spin–orbit coupling. The supercells have no spin, though PBEsol tested the guest's main structures for a moment. The learned potentials PET-OMat-S 1.0 and PET-MAD-S 1.6 proposed structures and shaped the optimiser's steps, and give none of the values. r²SCAN relaxed them with quicker settings: a coarse 2×2×2 k-mesh, a smearing of 0.2 eV, a cutoff of 400 eV, and softer PAW datasets, some with fewer semicore shells. Those also gave the guest's force constants, by central differences with the host held still. Its final energies are single points at 500 eV, with the recommended or harder datasets, on a 5×5×5 mesh in the coarse mesh's density (Harris's energy), extrapolated from a smearing of 0.1 eV to none. For those each structure was given any symmetry that it had within 0.1 Å, and stretched to those datasets' lattice, which was relaxed at 800 eV. r²SCAN+rVV10, PBEsol and RPBE gave single points at those structures on the coarse mesh, stretched to each one's own lattice (for r²SCAN+rVV10 only to first order, by the pressure), and take r²SCAN's correction for the mesh and its force constants. Each relaxed its own gases and elements.", "search": "Between them the potentials found 14 forms and tried 148 paths. r²SCAN's runs on those that could matter numbered 47 for single points, 5 for relaxations and 6 for searches for saddles. Each new saddle that converged was followed down to its ends. Twenty random cases were searched again, harder and from another seed but with the same potentials. They gave no path that was over 0.02 eV (1%) lower. The guest may push out a host atom that stays near, but the crystal has no other defect. In a real film, grain boundaries are often much faster than the lattice.", "definitions": "A migration barrier is the highest saddle of the lowest path found on which the guest can travel without end in those directions, over its lowest form. Directions are on the conventional cell's three axes. The diffusivity is a lone interstitial's, from harmonic transition-state theory for each hop found, summed over the crystal's network of them. It counts only the guest's own vibrations, and leaves out the host's, tunnelling, recrossing, expansion, melting and changes of phase. The theory fails where a barrier is under a few kT, and an error of 0.1 eV is 0.75 decades at 400 °C. The activation energy and D₀ are those of the tangent to ln D against 1/kT. The permeability is the interstitials' steady flux times a film's thickness, with 1 bar of each named gas on one side and no guest on the other. It assumes a dilute solution, surfaces in equilibrium with the gases, and that no compound of the guest forms, so under a reactive gas it's only a coefficient, to be scaled down to the guest's real activity. A relaxation volume is the defect's swelling of the crystal at a fixed shape: the rise in the cell's pressure times its volume, over the bulk modulus for an even scaling of the perfect crystal. A free crystal's can differ much where the crystal is anisotropic or its atoms shift under pressure, and a small one even in sign. The strain energy is roughly what the even swelling would release, and hasn't been taken off.", "known_errors": "The main method was set against measurements of B, C, N or O in compounds: 1 of its activation energies was off by 8% (0.17 eV too high). That had too few cases for a verdict. Any other quantity here is unchecked. In tests, a still finer mesh moved barriers by up to 0.04 eV (3%) in eight cases, harder datasets at 600 eV by up to 0.01 eV (1%) in six, and a self-consistent density by as much in five. The fine mesh's own correction can be 0.2 eV (about 10%), so the path that the coarse one chose may not be quite the lowest. The cell's size wasn't tested. Relaxation volumes come from the coarse mesh, and were up to 12% off for five interstitials, and probably about 20% for copper's vacancy, though one doubtful test gave 50%. A hop that seemed to lie well under the highest had only one single point, which can miss its top.", "doubts": ["Some of these results are doubtful; see the notes after them."], "host": {"name": "TiB₂", "structure": "AlB₂ type", "space_group": "P6/mmm (191)", "r²SCAN lattice constants, Å": [3.027, 3.027, 3.228], "r²SCAN bulk modulus, under a uniform stretch with no relaxation, GPa": 262, "supercell": "192 sites, about 12 Å or more from their images", "formation energy, eV per atom": {"r²SCAN": -1.12, "r²SCAN+rVV10": -1.13, "PBEsol": -1.12, "RPBE": -1.03}, "r²SCAN mean Bader charges, e": {"Ti": 1.51, "B": -0.75}}, "traps": "In r²SCAN, the B vacancy binds this guest by 4.88 eV. In r²SCAN, the Ti vacancy binds this guest by 1.84 eV. With vacancies in equilibrium, r²SCAN has at most about 10^-12 of the guests as interstitials at 400 °C. So a measured diffusivity would be that much lower, unless the guest moves faster with vacancies, which wasn't calculated. Such traps lower the effective diffusivity, but not the steady permeation by interstitials.", "values": {"migration barrier within the (0 0 1) plane, eV": {"static": {"r²SCAN": 0.4, "r²SCAN+rVV10": 0.36, "PBEsol": 0.51, "RPBE": 0.34}, "with zero-point energies": {"r²SCAN": 0.36, "r²SCAN+rVV10": 0.33, "PBEsol": 0.48, "RPBE": 0.31}}, "migration barrier in all three dimensions, eV": {"static": {"r²SCAN": 0.42, "r²SCAN+rVV10": 0.42, "PBEsol": 0.63, "RPBE": 0.38}, "with zero-point energies": {"r²SCAN": 0.39, "r²SCAN+rVV10": 0.39, "PBEsol": 0.6, "RPBE": 0.35}}, "agreement": "r²SCAN, r²SCAN+rVV10, PBEsol and RPBE put the lowest static barrier from 0.34 to 0.51 eV, a spread of 42% of r²SCAN's value. Only r²SCAN is at its own minimum and saddle, which may explain part of that.", "diffusivity in the fastest direction": {"direction, in r²SCAN at 400 °C": "along [0 0 1]", "log₁₀ D, with D in m²/s": {"100 °C": {"r²SCAN": -12.2, "r²SCAN+rVV10": -12.0, "PBEsol": -13.5, "RPBE": -11.7}, "400 °C": {"r²SCAN": -10.0, "r²SCAN+rVV10": -9.9, "PBEsol": -10.6, "RPBE": -9.7}, "800 °C": {"r²SCAN": -9.0, "r²SCAN+rVV10": -8.9, "PBEsol": -9.3, "RPBE": -8.8}}, "activation energy at 400 °C, eV": {"r²SCAN": 0.36, "r²SCAN+rVV10": 0.34, "PBEsol": 0.53, "RPBE": 0.32}, "log₁₀ D₀ at 400 °C, with D₀ in m²/s": {"r²SCAN": -7.3, "r²SCAN+rVV10": -7.3, "PBEsol": -6.7, "RPBE": -7.4}}, "diffusivity in the slowest direction": {"direction, in r²SCAN at 400 °C": "within the (0 0 1) plane", "log₁₀ D, with D in m²/s": {"100 °C": {"r²SCAN": -12.7, "r²SCAN+rVV10": -12.2, "PBEsol": -14.1, "RPBE": -12.0}, "400 °C": {"r²SCAN": -10.5, "r²SCAN+rVV10": -10.3, "PBEsol": -10.8, "RPBE": -10.2}, "800 °C": {"r²SCAN": -9.5, "r²SCAN+rVV10": -9.4, "PBEsol": -9.6, "RPBE": -9.3}}, "activation energy at 400 °C, eV": {"r²SCAN": 0.36, "r²SCAN+rVV10": 0.32, "PBEsol": 0.43, "RPBE": 0.3}, "log₁₀ D₀ at 400 °C, with D₀ in m²/s": {"r²SCAN": -7.8, "r²SCAN+rVV10": -7.9, "PBEsol": -7.5, "RPBE": -7.9}}, "log₁₀ of the permeability in the fastest direction, in atoms m⁻¹ s⁻¹": {"under N₂": {"100 °C": {"r²SCAN": -50.7, "r²SCAN+rVV10": -49.4, "PBEsol": -48.1, "RPBE": -53.3}, "400 °C": {"r²SCAN": -20.2, "r²SCAN+rVV10": -19.5, "PBEsol": -18.9, "RPBE": -21.7}, "800 °C": {"r²SCAN": -6.1, "r²SCAN+rVV10": -5.6, "PBEsol": -5.1, "RPBE": -6.9}}, "under NH₃ and H₂": {"100 °C": {"r²SCAN": -54.0, "r²SCAN+rVV10": -52.8, "PBEsol": -54.6, "RPBE": -54.4}, "400 °C": {"r²SCAN": -19.5, "r²SCAN+rVV10": -18.8, "PBEsol": -19.9, "RPBE": -19.7}, "800 °C": {"r²SCAN": -3.3, "r²SCAN+rVV10": -2.9, "PBEsol": -3.5, "RPBE": -3.5}}}}, "the lowest form, in r²SCAN": {"form": "The guest lies 0.87 Å from the nearest site, which is one of B. Sites with no atom of their own within 0.7 Å: B (0.9 Å from the guest), B (0.9 Å from the guest). An atom of B (1.3 Å from the guest) lies off the sites, or shares one. An atom of B (1.3 Å from the guest) lies off the sites, or shares one.", "guest's nearest atoms' distances, Å": {"B": [1.34, 1.34]}, "guest's Bader charge, e": -2.25, "guest's Bader volume, Å³": 9.3, "quanta of the guest's vibrations, meV": [35, 48, 172], "relaxation volume, Å³": 11.8, "strain energy of the fixed cell, eV": 0.07, "atoms around the guest (x y z from it, Å)": "B 1.16 -0.67 0.00; B -1.16 0.67 0.00; Ti -0.74 -1.28 -1.57; Ti 0.74 1.28 -1.57; Ti -0.74 -1.28 1.57; Ti 0.74 1.28 1.57; B -2.43 -0.41 0.00; B 2.43 0.41 0.00; B -0.86 2.31 0.00; B 0.86 -2.31 0.00; B 2.27 2.16 0.00; B 0.74 3.05 0.00; B -0.74 -3.05 0.00; B -2.27 -2.16 0.00; Ti 2.36 -1.36 -1.66; Ti -2.36 1.36 -1.66; Ti 2.36 -1.36 1.66; Ti -2.36 1.36 1.66; B 0.76 -0.44 3.21; B -0.76 0.44 3.21; B 0.76 -0.44 -3.21; B -0.76 0.44 -3.21"}, "the highest saddle for travel within the (0 0 1) plane, in r²SCAN": {"on a hop in which": "the guest moves 0.51 Å", "form": "The guest lies 1.17 Å from the nearest site, which is one of B.", "guest's nearest atoms' distances, Å": {"B": [1.43]}, "guest's Bader charge, e": -1.76, "guest's Bader volume, Å³": 8.5, "quanta of the guest's vibrations across the path, meV": [91, 99], "relaxation volume, Å³": 10.2, "strain energy of the fixed cell, eV": 0.05, "atoms around the guest (x y z from it, Å)": "B 0.00 0.23 1.41; Ti -1.64 -0.74 -0.52; Ti 1.64 -0.74 -0.52; Ti 0.00 1.92 -0.46; B 0.00 -1.62 1.27; B 0.00 0.16 -2.25; B -1.60 1.10 1.32; B 1.60 1.10 1.32; B 0.00 -1.60 -2.14; B -1.52 1.04 -2.12; B 1.52 1.04 -2.12; B 1.51 -2.44 1.16; B -1.51 -2.44 1.16; B 3.04 0.17 1.18; B -3.04 0.17 1.18; Ti -1.53 -0.70 2.80; Ti 1.53 -0.70 2.80; Ti 0.00 -3.32 -0.46; B -1.52 2.81 1.18; B 1.52 2.81 1.18; Ti 0.00 1.95 2.81"}, "the highest saddle for travel in all three dimensions, in r²SCAN": {"on a hop in which": "the guest moves 1.08 Å", "form": "The guest lies 0.97 Å from the nearest site, which is one of B.", "guest's nearest atoms' distances, Å": {"B": [1.38, 1.45]}, "guest's Bader charge, e": -2.09, "guest's Bader volume, Å³": 9.3, "quanta of the guest's vibrations across the path, meV": [81, 119], "relaxation volume, Å³": 12.2, "strain energy of the fixed cell, eV": 0.07, "atoms around the guest (x y z from it, Å)": "B 0.88 -0.51 0.93; B -1.12 0.65 0.66; Ti -1.02 -1.26 -1.00; Ti 0.58 1.52 -1.00; B 2.23 0.53 0.79; B 0.65 -2.20 0.79; Ti 2.13 -1.23 -0.90; B -2.51 -0.33 0.69; B -0.97 2.34 0.69; B 0.58 -0.33 -2.61; B -0.95 0.55 -2.57; Ti -0.93 -1.23 2.34; Ti 0.60 1.42 2.34; Ti -2.51 1.45 -0.96; B 2.10 2.27 0.71; B -0.91 -2.95 0.71; B 0.58 3.15 0.70; B -2.44 -2.08 0.70; B 2.09 0.53 -2.53; B 0.58 -2.07 -2.53; Ti 2.16 -1.25 2.36"}, "path": {"about": "These hops can be repeated without end, with any steps between forms that differ by under 0.35 Å, which are taken to have no barrier and aren't listed. Energies here are r²SCAN's with the quicker settings, which can be 0.1 eV or more off, over form A, which is the lowest. A form with no energy wasn't fully relaxed in DFT, and its shape may be a learned potential's. A is in none of these hops, so the barrier includes their forms' height over it, and reaching them from A may cost more.", "forms": {"A": {"energy, eV": 0.0, "form": "The guest lies 0.87 Å from the nearest site, which is one of B. Sites with no atom of their own within 0.7 Å: B (0.9 Å from the guest), B (0.9 Å from the guest). An atom of B (1.3 Å from the guest) lies off the sites, or shares one. An atom of B (1.3 Å from the guest) lies off the sites, or shares one.", "guest's nearest atoms' distances, Å": {"B": [1.34, 1.34]}}, "B": {"energy, eV": 0.08, "form": "The guest lies 1.1 Å from the nearest site, which is one of B.", "guest's nearest atoms' distances, Å": {"B": [1.42, 1.58]}}, "C": {"energy, eV": 0.33, "form": "The guest lies 1.23 Å from the nearest site, which is one of B.", "guest's nearest atoms' distances, Å": {"B": [1.43]}}}, "hops": [{"from": "B", "to": "C", "in which": "the guest moves 0.51 Å", "top, eV": 0.38}, {"from": "C", "to": "B", "in which": "the guest moves 0.51 Å", "top, eV": 0.38}, {"from": "B", "to": "B", "in which": "the guest moves 0.84 Å", "top, eV": 0.38}]}, "notes_on_the_results": {"doubts": ["The barrier of a further direction rests on a hop that DFT checked only by single points, as no descent from a saddle confirmed it. No path was found without that hop."]}, "run_times": ["a perfect crystal, relaxed in r²SCAN in VASP, 4 runs (2 to 12 atoms): 85 to 417 s each on 32 vCPUs (AMD EPYC, Intel Xeon).", "a perfect crystal, relaxed in PBEsol in VASP, 3 runs (2 to 12 atoms): 95 to 209 s each on 32 vCPUs (AMD EPYC, Intel Xeon).", "a perfect crystal, relaxed in RPBE in VASP, 3 runs (2 to 12 atoms): 65 to 324 s each on 32 vCPUs (AMD EPYC, Intel Xeon).", "a perfect crystal, relaxed in r²SCAN+rVV10 in VASP, 3 runs (2 to 12 atoms): 88 to 400 s each on 32 vCPUs (AMD EPYC, Intel Xeon).", "a reference gas, relaxed in r²SCAN in VASP, with its vibrations, 3 runs (2 to 4 atoms): 197 to 542 s each on 16 vCPUs (AMD EPYC).", "a reference gas, relaxed in PBEsol in VASP, with its vibrations, 3 runs (2 to 4 atoms): 131 to 211 s each on 16 vCPUs (AMD EPYC).", "a reference gas, relaxed in RPBE in VASP, with its vibrations, 3 runs (2 to 4 atoms): 90 to 210 s each on 16 vCPUs (AMD EPYC).", "a reference gas, relaxed in r²SCAN+rVV10 in VASP, with its vibrations, 3 runs (2 to 4 atoms): 550 to 1,448 s each on 16 vCPUs (AMD EPYC).", "single points in r²SCAN and r²SCAN+rVV10 in VASP, with Bader charges by critic2, and r²SCAN's levels on the fine mesh, 7 runs (192 to 193 atoms): 4,470 to 9,168 s each on 32 vCPUs (AMD EPYC, Intel Xeon).", "a PBEsol single point in VASP, on the coarse mesh, 7 runs (192 to 193 atoms): 916 to 1,228 s each on 16 vCPUs (AMD EPYC, Intel Xeon).", "a RPBE single point in VASP, on the coarse mesh, 7 runs (192 to 193 atoms): 1,028 to 1,925 s each on 16 vCPUs (AMD EPYC, Intel Xeon).", "a search for forms and paths with the learned potential PET-OMat-S 1.0, which only proposes structures (193 atoms): 4,289 s on 8 vCPUs (AMD EPYC).", "a search for forms and paths with the learned potential PET-MAD-S 1.6, which only proposes structures (193 atoms): 9,660 s on 8 vCPUs (AMD EPYC).", "the choice of the next runs, with any further paths from the learned potential PET-OMat-S 1.0, 14 runs: 2 to 376 s each on 4 vCPUs (AMD EPYC, Intel Xeon).", "a r²SCAN single point in VASP, to screen a proposed structure, 47 runs (193 atoms): 675 to 2,698 s each on 16 vCPUs (AMD EPYC, Intel Xeon).", "a r²SCAN relaxation in VASP, with the guest's force constants, 5 runs (193 atoms): 1,973 to 6,261 s each on 32 vCPUs (AMD EPYC, Intel Xeon).", "a r²SCAN search for a saddle in VASP, with the guest's force constants and a descent to its ends, 5 runs (193 atoms): 3,505 to 9,772 s each on 32 vCPUs (AMD EPYC, Intel Xeon).", "a r²SCAN search for a saddle in VASP, from an elastic band, with the guest's force constants and a descent to its ends (193 atoms): 12,390 s on 32 vCPUs (AMD EPYC).", "PBEsol single points in VASP, with and without spin, 2 runs (193 atoms): 2,204 to 2,482 s each on 16 vCPUs (AMD EPYC, Intel Xeon)."]}